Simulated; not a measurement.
{"series": "Ru(cymene)(chd)* + O* → Ru(cyclo[C(CH(CH3)2)CHCHC(CH2)CHCH])(chd)* + OH* (cymene is p-cymene, C10H14) (chd is 1,3-cyclohexadiene, C6H8) on Ru(0001)", "what_changes": "the layer that covers the face", "about": "These values are gathered from the members' own records, and the series may have further members that aren't given here. A pair of members is compared in the methods that have both. The methods disagree on it if two put it in opposite orders, each by more than any stated margin, and it's otherwise too close to tell if one is within that margin. Signs are counted likewise. A percentage is null where the mean size is within the margin. Agreement between methods doesn't show that they're right.", "quantities": [{"quantity": "the top above the reactants, in eV", "methods_and_checks": ["Plane-wave PAW DFT. rev-vdW-DF2 made the structures and vibrations, from starts that learned potentials proposed, and r²SCAN+rVV10, optB88-vdW and RPBE are single points on those structures. optB88-vdW is close kin to rev-vdW-DF2, so their agreement shows little. RPBE has no dispersion, so it binds large fragments too weakly, to the slab and to each other. A star marks what is adsorbed. Energies are electronic, with no zero-point energy unless they say so. PET-MAD ran with D3 dispersion. A covered cell keeps its whole layer, and no barrier to getting through that is counted. Against 15 barriers of small molecules on Ru, Rh, Ir and NiAl, derived from measurements (three are those of functionals that match molecular beams, one of them RPBE), the mean absolute error was 0.41 eV (46% of the mean size) in rev-vdW-DF2, 0.50 (55%) in r²SCAN+rVV10, 0.35 (39%) in optB88-vdW and 0.16 (18%) in RPBE. On average rev-vdW-DF2 put the 7 from the gas 0.56 eV (77%) too low, the 5 splittings on the surface 0.29 eV (31%) too low and the 3 recombinations 0.28 eV (22%) too high. In rev-vdW-DF2, 29 differences between them of over 0.2 eV (0.87 on average) were 58% off, and 86% had the right sign. So rev-vdW-DF2 missed our pass mark (0.2 eV and 25%, with differences under 50% off and 85% right in sign). RPBE met it. Trends between faces are barely tested. No measured case had a halogen, a precursor or a large ligand, or was on Mo or a silicide. That check is of clean faces. Among spectators only two values were checked, water's binding among O on Ru and CO's barrier to burning among O on Rh (with 0.44 of a layer, against the measured 0.5), and the mean absolute error was 0.18 eV (20% of the mean size) in rev-vdW-DF2, 0.33 (37%) in r²SCAN+rVV10, 0.18 (21%) in optB88-vdW and 0.27 (30%) in RPBE. These are too few for a pass."], "members": [{"member": "none", "rev-vdW-DF2": 1.37, "r²SCAN+rVV10": 1.52, "optB88-vdW": 1.44, "RPBE": 1.41}, {"member": "O*, 8 in the cell, or 5.0 a nm²", "rev-vdW-DF2": 1.32, "r²SCAN+rVV10": 1.35, "optB88-vdW": 1.59, "RPBE": 2.28}, {"member": "O*, 12 in the cell, or 7.5 a nm²", "note": "Its own record lists doubts.", "rev-vdW-DF2": 1.49, "r²SCAN+rVV10": 1.38, "optB88-vdW": 1.6, "RPBE": 2.06}], "agreement": {"margin": 0.05, "all methods but RPBE": {"on_each_member's_sign": {"agree": 3, "disagree": 0}, "on_each_pair's_order": {"agree": 0, "disagree": 2, "too_close_to_tell": 1}}, "all methods": {"on_each_member's_sign": {"agree": 3, "disagree": 0}, "on_each_pair's_order": {"agree": 0, "disagree": 3}}, "r²SCAN+rVV10 against rev-vdW-DF2": {"on_each_member's_sign": {"agree": 3, "disagree": 0}, "on_each_pair's_order": {"agree": 0, "disagree": 1, "too_close_to_tell": 2}, "mean_difference": 0.0233, "mean_absolute_difference_as_percent_of_the_mean_size": 6.9, "mean_absolute_difference_in_changes_between_members_as_percent_of_their_mean_size": 152.9}, "optB88-vdW against rev-vdW-DF2": {"on_each_member's_sign": {"agree": 3, "disagree": 0}, "on_each_pair's_order": {"agree": 1, "disagree": 0, "too_close_to_tell": 2}, "mean_difference": 0.15, "mean_absolute_difference_as_percent_of_the_mean_size": 10.8, "mean_absolute_difference_in_changes_between_members_as_percent_of_their_mean_size": 117.6}, "RPBE against rev-vdW-DF2": {"on_each_member's_sign": {"agree": 3, "disagree": 0}, "on_each_pair's_order": {"agree": 1, "disagree": 1, "too_close_to_tell": 1}, "mean_difference": 0.523, "mean_absolute_difference_as_percent_of_the_mean_size": 37.6, "mean_absolute_difference_in_changes_between_members_as_percent_of_their_mean_size": 541.2}}}]}